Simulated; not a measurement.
{"formula": "BaYTe2F", "space_group": "P4/mmm", "property": "electric field gradients and quadrupole couplings", "method": {"name": "r²SCAN+rVV10", "program": "dft", "known_error": "In our tests on 74 crystals, 83 quadrupole couplings of various elements lay typically 10% from the measured ones, and within 25% four times in five, though small ones can be far off."}, "notes": ["The gradients are for atoms at rest. Vzz is the tensor's principal value of largest size. A coupling is the size of eQVzz/h, for the isotope's tabulated quadrupole moment Q (Stone, IAEA, INDC(NDS)-0833, 2021).", "Spin–orbit coupling is left out, which can move the gradients at and beside Te. In our tests it moved some heavy elements' by next to nothing, and Bi's in Bi₂Se₃ by over half.", "The remaining notes are on the crystal's structure and ground state.", "Without spin–orbit coupling, a narrow gap in r²SCAN+rVV10 of a compound of Sb, Te, Hg or Tl can be too wide as well as too narrow."], "caution": "Some of these results are doubtful; see the notes after them.", "structure": {"cell": {"a": 6, "c": 4.368}, "sites": [["Ba", "1a", 0, 0, 0], ["Y", "1d", 0.5, 0.5, 0.5], ["Te", "2e", 0, 0.5, 0.5], ["F", "1c", 0.5, 0.5, 0]], "relaxed_in": "r²SCAN+rVV10", "starting_structure": "a calculated one from the Alexandria database"}, "values": {"sites": {"Ba": {"Vzz_1e21_V_per_m2": 2.29, "asymmetry": 0.0, "Vzz_axis": "along c", "isotope": "137Ba", "quadrupole_coupling_size_MHz": 13.1, "highest_NQR_line_MHz": 6.54}, "Y": {"Vzz_1e21_V_per_m2": -8.8, "asymmetry": 0.0}, "Te": {"Vzz_1e21_V_per_m2": 7.19, "asymmetry": 0.97}, "F": {"Vzz_1e21_V_per_m2": 3.44, "asymmetry": 0.0}}}, "ground_state": {"method": "r²SCAN+rVV10", "program": "dft", "energy_above_hull_meV_per_atom": 82, "magnetic_order": "none"}, "notes_on_the_results": {"notes": ["Where the asymmetry is near 1, Vzz's sign and axis say little."]}, "run_times": {"this_property": ["r²SCAN+rVV10 single point with electric field gradients (5 atoms, 250 k-points): 8 s on 4 vCPUs (AMD EPYC)."]}}